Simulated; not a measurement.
{"step": "Al(CH3CH(CH2)CH3)2(CH3O)* → Al(CH3CH(CH2)CH3)2* + CH3O*", "abbreviations": {"CH3CH(CH2)CH3": "isobutyl, C4H9"}, "face": "Al₃Ta(110)", "about": "Part of a network of reactions for the thermal atomic layer deposition of Al3Ta on itself. The slab was cut from the crystal at rev-vdW-DF2's lattice (a = 3.846, c = 8.550 Å), and is 8.1 Å thick, with its lowest 57% of atoms held and Al outermost. In rev-vdW-DF2 it had the lowest surface energy of 23 endings of 9 low-index faces that aren't polar, each in its smallest cell, at chemical potentials midway between those of the film's equilibria with its two neighbouring solids. In rev-vdW-DF2's tests of this slab with Cl, CO and an adatom, a finer k-mesh than the energies' moved an energy of adsorption by up to 0.01 eV (0.7%), a wider cell (where the site was the same) by 0.01 eV (0.6%), and more held layers by 0.04 eV (2.3%), where the percentages are of those energies' mean size.", "method": "Plane-wave PAW DFT in our DFT code. rev-vdW-DF2 made the structures and vibrations, from starts that learned potentials proposed, and r²SCAN+rVV10, optB88-vdW and RPBE are single points on those structures. optB88-vdW is close kin to rev-vdW-DF2, so their agreement shows little, and RPBE has no dispersion, so it binds large fragments too weakly. A star marks what is adsorbed. Each fragment is alone in its cell on a clean face, where a film that grows is crowded and rough. Energies are electronic, with no zero-point energy unless they say so. The slab is Al88Ta24, with its lowest 64 atoms held, in a cell of 1.86 nm² by 27.5 Å, with a dipole correction. Its k-mesh is 2×2 shifted for structures and 3×3 shifted for energies, which are extrapolated from a Gaussian smearing of 0.2 eV. Each energy had a search for lower electronic states. rev-vdW-DF2's also tested for a magnet, and the other methods have spin only where it found one. Wavenumbers are with the slab held still, so by the reduced mass the stretch of a bond to one of its atoms is too low, by up to about half where that atom is much the lighter. Reactants and products are each at their lowest found, and apart, from runs that aren't among those timed here. Free molecules and solids were relaxed in rev-vdW-DF2 too, in cells and meshes of their own, and each method has one cutoff for them and the slab. Atoms count as bonded within 1.22 times the sum of their covalent radii plus 0.1 Å, and hollows of different stacking aren't told apart.", "search": "The learned potential PET-MAD began 18 scans and 40 guesses with the bonds half made, and refined the lowest, which it also tried at 24 other places. Another learned potential climbed from 32 copies of the lowest tops. DFT tried 3 of the lowest paths, and a lower one may exist. Moves between sites and conformers are taken to be faster than the step. One calculator jumped between all these structures, which is the likely cause of any warning on its trajectory's energy.", "known_errors": ["Against 15 barriers of small molecules on Ru, Rh, Ir and NiAl, derived from measurements (three are those of functionals that match molecular beams, one of them RPBE), the mean absolute error was 0.41 eV (46% of the mean size) in rev-vdW-DF2, 0.50 (55%) in r²SCAN+rVV10, 0.35 (39%) in optB88-vdW and 0.16 (18%) in RPBE. On average rev-vdW-DF2 put the 7 from the gas 0.56 eV (77%) too low, the 5 splittings on the surface 0.29 eV (31%) too low and the 3 recombinations 0.28 eV (22%) too high. In rev-vdW-DF2, 29 differences between them of over 0.2 eV (0.87 on average) were 58% off, and 86% had the right sign. So rev-vdW-DF2 missed our pass mark (0.2 eV and 25%, with differences under 50% off and 85% right in sign). RPBE met it. Trends between faces are barely tested. No measured case had a halogen, a precursor or a large ligand, or was on Mo or a silicide.", "In all 26 whole reactions that were checked against tabulated enthalpies (of metal halides, carbonyls and RuO₄), all four methods put the way from the gaseous precursor to the film too far uphill, by a mean 1.6 to 1.9 eV a molecule (47% to 57% of the mean size). Their spread doesn't show this error, and how it's shared among the steps is unknown.", "A random 162 steps were searched again on PET-MAD alone, about three times as hard and from another seed. In rev-vdW-DF2 its top was over 0.1 eV lower (about 14% of a typical barrier) in 24, and that much higher in 11. Only 10 of the lower ones were converged saddles that lead to the products, and those were at most 0.5 eV lower.", "As a test of the program alone, VASP made r²SCAN+rVV10 single points on the same structures for 1099 steps of smaller fragments without spin. Its barriers differed from our DFT code's by a mean 0.004 eV (0.6% of their mean size), and by at most 0.03."], "outcome": "The top is a saddle that was converged on DFT's forces, with a negative curvature along its mode. DFT relaxations from its two sides gave the structures before and after it. Those could stop at 0.05 eV/Å, so either may be a shelf and no true minimum.", "top_above_the_reactants_eV": {"r²SCAN+rVV10": 0.89, "optB88-vdW": 0.84, "RPBE": 0.78}, "top_above_the_free_molecule_eV": {"r²SCAN+rVV10": -1.66, "optB88-vdW": -1.56, "RPBE": 0.04, "signs": "differ, but only by RPBE's"}, "reaction_energy_eV": {"rev-vdW-DF2": 0.61, "r²SCAN+rVV10": 0.71, "optB88-vdW": 0.63, "RPBE": 0.54, "range": "0.17 eV, 27% of their mean size (0.10 eV without RPBE)", "signs": "agree"}, "rates": {"about": "By transition-state theory, at kT/h over the highest in free energy of the top and the two sides, with no tunnelling, diffusion or count of equivalent paths. Where two fragments meet, a constant is per site, and is to be multiplied by both coverages. The adsorbate's atoms vibrate harmonically on a rigid slab, with imaginary modes and those under 50 cm⁻¹ raised to that, which understates the entropy of what is loosely bound.", "°C": [200, 300, 400], "forward": {"rev-vdW-DF2_zero_point_change_to_the_top_eV": -0.01, "rev-vdW-DF2_prefactor_over_the_top_at_300_°C_per_s": "3.0e+12", "log10_rate_constant_per_s": {"rev-vdW-DF2": [3.9, 5.4, 6.5], "r²SCAN+rVV10": [3.1, 4.8, 5.9], "optB88-vdW": [3.6, 5.2, 6.3], "RPBE": [4.2, 5.7, 6.7], "range": [1.1, 0.9, 0.8], "range_without_RPBE": [0.8, 0.6, 0.6]}}, "backward": {"rev-vdW-DF2_zero_point_change_to_the_top_eV": 0.02, "rev-vdW-DF2_prefactor_over_the_top_at_300_°C_per_s": "6.7e+11", "log10_rate_constant_per_s": {"rev-vdW-DF2": [9.4, 9.8, 10.1], "r²SCAN+rVV10": [9.7, 10.1, 10.4], "optB88-vdW": [9.3, 9.8, 10.1], "RPBE": [9.0, 9.5, 9.9], "range": [0.7, 0.6, 0.5], "range_without_RPBE": [0.4, 0.3, 0.3]}}, "from_the_gas": {"about": "Of an ideal gas that is trapped at every collision, and then either leaves or takes this step, on 15 sites a nm².", "collisions_per_site_and_s_at_10_Pa": [6200.0, 5600.0, 5200.0], "log10_chance_per_collision": {"rev-vdW-DF2": [0.0, 0.0, 0.0], "r²SCAN+rVV10": [0.0, 0.0, 0.0], "optB88-vdW": [0.0, 0.0, 0.0], "RPBE": [-7.6, -7.4, -7.2], "range": [7.6, 7.4, 7.2], "range_without_RPBE": [0.0, 0.0, 0.0]}}}, "in_rev-vdW-DF2": {"apart": {"Al(CH3CH(CH2)CH3)2(CH3O)*": "Al to 2 Al and 1 Ta; C to 1 Al; O to 1 Al", "Al(CH3CH(CH2)CH3)2*": "Al to 3 Al and 1 Ta", "CH3O*": "O to 2 Al"}, "along_the_path": {"before": {"eV_against_the_top_on_the_structures_mesh": -0.68, "parting_Al1–O32_Å": 1.91, "bonded": "Al to 3 Al and 1 Ta; C to 1 Al; O to 1 Al"}, "top": {"eV_against_the_top_on_the_structures_mesh": 0.0, "parting_Al1–O32_Å": 2.75, "bonded": "Al to 3 Al and 1 Ta; C to 1 Al; O to 2 Al"}, "after": {"eV_against_the_top_on_the_structures_mesh": -0.08, "parting_Al1–O32_Å": 3.39, "bonded": "Al to 3 Al and 1 Ta; C to 1 Al; O to 2 Al"}}, "at_the_top": {"bonds_to_the_slab_Å": {"Al1–Al(s)": [2.63, 2.94, 3.06], "Al1–Ta(s)": [2.74], "C15–Al(s)": [2.36], "O32–Al(s)": [1.88, 2.28]}, "own_bonds_Å": {"Al1–C2": 2.0, "C2–C5": 1.54, "Al1–C15": 2.14, "C15–C18": 1.55, "C28–O32": 1.44}, "bader_charge_e": -1.09, "bader_charges_e": {"Al1": 1.45, "C2": -0.65, "C5": 0.07, "C7": 0.02, "C11": 0.02, "C18": 0.08, "C20": 0.0, "C24": 0.03, "C28": 0.45, "O32": -1.41}, "work_function_eV": {"clean": 4.01, "with_it": 3.66}, "d_band_centre_of_the_bonded_atoms_when_clean_eV": 0.47, "largest_move_of_a_slab_atom_Å": 0.13, "wavenumbers_cm-1": "152i 38 43 48 59 67 74 82 95 119 122 138 161 171 193 208 214 239 244 251 274 283 317 359 362 376 389 397 418 505 570 618 657 795 800 892 902 916 925 938 941 964 992 996 1039 1050 1129 1138 1139 1144 1152 1168 1182 1197 1296 1299 1304 1311 1338 1343 1356 1362 1365 1384 1408 1424 1431 1435 1436 1442 1443 1445 1446 1448 1454 2822 2834 2868 2889 2897 2901 2908 2911 2919 2923 2927 2966 2967 2969 2982 2987 2988 2989 2991 2995 2999", "structure_Å": "Al1 0.00 0.00 1.48; C2 -1.31 -0.04 3.00; H3 -1.91 -0.96 2.85; H4 -0.82 -0.16 3.98; C5 -2.28 1.16 3.06; H6 -2.62 1.40 2.04; C7 -3.52 0.84 3.90; H8 -3.24 0.60 4.94; H9 -4.05 -0.04 3.48; H10 -4.22 1.69 3.92; C11 -1.58 2.41 3.61; H12 -1.20 2.23 4.63; H13 -0.73 2.73 2.98; H14 -2.28 3.26 3.66; C15 1.75 0.76 2.45; H16 2.68 1.31 2.18; H17 1.14 1.56 2.90; C18 2.16 -0.25 3.56; H19 1.28 -0.86 3.83; C20 3.25 -1.21 3.10; H21 2.93 -1.81 2.23; H22 3.52 -1.92 3.90; H23 4.17 -0.66 2.82; C24 2.60 0.51 4.82; H25 1.80 1.17 5.18; H26 2.87 -0.19 5.63; H27 3.48 1.13 4.60; C28 0.03 -3.43 2.76; H29 0.93 -3.62 3.37; H30 -0.45 -4.38 2.50; H31 -0.68 -2.82 3.35; O32 0.42 -2.71 1.57; Ta(s) -0.41 0.08 -1.22; Al(s) -0.18 2.64 -0.05; Al(s) -0.69 -2.48 0.06; Al(s) 2.05 0.93 0.11; Al(s) 1.47 -4.06 0.07"}}, "notes": ["Whatever has over nine atoms other than H is in a wider cell than the rest. Each energy is taken against its own cell's clean slab.", "No barrier was sought between the gas and its adsorbed state."], "doubts": ["Some of these results are doubtful; see the notes after them."], "notes_on_the_results": {"doubts": ["Al(CH3CH(CH2)CH3)2(CH3O)* is 0.13 eV higher in rev-vdW-DF2 in the lowest pose found with no bond past the usual limit."]}, "run_times": ["a search for a fragment's poses with the learned potential PET-MAD (144 atoms): 1,232 s on 16 vCPUs (AMD EPYC).", "a search for a step's saddles with the learned potential PET-MAD (144 atoms): 1,012 s on 16 vCPUs (AMD EPYC).", "rev-vdW-DF2 search for a saddle and its ends in our DFT code, with the learned potential PET-MAD choosing the steps (144 atoms): 2,371 s on 16 vCPUs (Intel Xeon).", "rev-vdW-DF2 relaxation of a slab in our DFT code (112 atoms): 74 s on 16 vCPUs (AMD EPYC).", "rev-vdW-DF2 single point on a slab in our DFT code, with a search for lower electronic states, 3 runs (112 to 144 atoms): 42 to 577 s each on 16 vCPUs (AMD EPYC, Intel Xeon).", "r²SCAN+rVV10 single point on a slab in our DFT code, with a search for lower electronic states, 2 runs (112 to 144 atoms): 257 to 287 s each on 16 vCPUs (AMD EPYC).", "optB88-vdW single point on a slab in our DFT code, with a search for lower electronic states, 2 runs (112 to 144 atoms): 103 to 109 s each on 16 vCPUs (AMD EPYC).", "RPBE single point on a slab in our DFT code, with a search for lower electronic states, 2 runs (112 to 144 atoms): 89 to 244 s each on 16 vCPUs (Intel Xeon).", "searches for saddles and their ends with a learned potential, and not DFT (144 atoms): 20 s on one shared H100.", "rev-vdW-DF2 force constants of an adsorbate by finite differences in our DFT code, 6 runs (144 atoms): 752 to 3,811 s each on 16 vCPUs (AMD EPYC, Intel Xeon)."]}